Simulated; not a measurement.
{"formula": "CaAu8Zn4", "space_group": "I4/mmm", "property": "optical response and colour of a metal", "method": {"name": "r²SCAN", "program": "dft", "known_error": "In our tests on 21 metals, its reflectance near 633 nm missed the measured one by 4 percentage points in the median, but by 19 to 28 in copper, TiN and AuAl₂, and in an earlier test by 38 in VN."}, "notes": ["The spectrum is that of independent particles, without local fields or spin–orbit coupling. The free electrons' damping isn't calculated, but taken as 0.1 eV. The transitions between bands are smeared by 0.1 eV, and their lifetimes, which would smooth peaks and dips, are left out.", "A reflectance is a flat surface's at normal incidence, and the colour is that of its mirror reflection in daylight. They and ε are means over polarisations. The film is free-standing and has that mean ε, and the sunlight is AM1.5G. The sphere is far smaller than the wavelength, and a value for a range is a mean over photon energy.", "r²SCAN puts the filled d bands of Au too high, so any transitions from them begin too low, in a true metal by some tenths of an eV.", "The lowest plasmon is taken as the first energy at which ε₁ rises through zero with an ε₂ under 2, or under 5 if that zero is sharp."], "values": {"unscreened_plasma_energy_of_free_electrons_eV": 6.22, "least_unscreened_plasma_energy_over_polarisations_eV": 6.15, "polarisation_of_plasmon_and_onset": "none, as they are those of the mean ε", "lowest_plasmon_eV": null, "interband_onset_eV": null, "reflectance_percent": {"450 nm": 73, "550 nm": 78, "633 nm": 79, "650 nm": 79}, "permittivity_at_633_nm": {"ε1": -21, "ε2": 15}, "interband_ε2": {"0.5 eV": 86, "0.75 eV": 66, "1 eV": 53, "1.25 eV": 36, "1.5 eV": 26, "2 eV": 14, "3 eV": 4.7, "5 eV": 5.3}, "plasmonic_quality_−ε1/ε2_at_633_nm": 1.3, "colour_CIELAB": {"L*": 91, "a*": -1, "b*": 4, "C*": 4}, "sunlight_absorbed_by_an_opaque_piece_percent": 22, "daylight_through_a_10_nm_film_percent": 28, "width_of_hyperbolic_range_eV": 0.0, "absorption_of_a_small_sphere_in_water_um2_per_um3": {"400 to 700 nm": 21, "700 to 1350 nm": 2.5}, "mean_interband_ε2_from_800_to_2500_nm": 52}, "structure": {"cell": {"a": 9.168, "c": 5.398}, "sites": [["Ca", "2a", 0, 0, 0], ["Au", "8i", 0.3327, 0, 0], ["Au", "8j", 0.2798, 0.5, 0], ["Zn", "8f", 0.25, 0.25, 0.25]], "relaxed_in": "r²SCAN", "starting_structure": "a calculated one from the Open Quantum Materials Database"}, "ground_state": {"method": "r²SCAN", "program": "dft", "energy_above_hull_meV_per_atom": 0, "magnetic_order": "none"}, "notes_on_the_results": {"notes": ["The free electrons' plasma energy is 6.22 eV (6.1 across c and 6.4 along c). The mean ε₁ first rises through zero at 7.25 eV, but with an ε₂ of 2.5 that is too damped to count as a plasmon. With such a loss a zero counts only if its width is under a fifth of its energy, and this one's width is 3.03 eV. The mean ε has no plasmon up to 22 eV.", "Up to 8 eV, the mean ε₂ of the transitions between bands has a local peak of 5.7 at 4.7 eV. It is already over 1 at 0.3 eV, the lowest energy that is looked at, so no onset is given.", "At 633 nm, depending on the polarisation, it reflects 77% across c and 82% along c, a contrast of 5 points.", "The absorption of a small sphere of it in water has no strong, clear peak between 0.5 and 5 eV, but rises to 89 μm² per μm³ by 5 eV. The sphere's plasmon needs ε₁ near −3.5 and a small ε₂.", "From 7.01 eV to 7.32 eV, ε₁ is negative for one polarisation and positive for another. But to count as hyperbolic it has to be larger in size than ε₂ in both, and no such range is 0.05 eV wide. Within that stretch it comes nearest at 7.20 eV, where ε is −0.24 + 2.6i across c and 0.24 + 2.5i along c."]}, "run_times": {"this_property": ["r²SCAN single point with independent-particle optics (13 atoms, 256 k-points, 128-point k-mesh for the optics, 180 bands, k·p interpolation between the k-points): 2.2 min on 4 vCPUs (AMD EPYC)."]}}